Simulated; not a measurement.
{"formula": "Zr3Co6Ga2", "space_group": "Im-3m", "property": "electric field gradients and quadrupole couplings", "method": {"name": "r²SCAN", "program": "dft", "known_error": "In our tests on 74 crystals, none a known magnet or with a U, 83 quadrupole couplings lay typically 10% from the measured ones, but small ones can be far off, and in four salts with nearly degenerate d orbitals Fe's Mössbauer splittings were mostly 1.6 to 3 times too large."}, "notes": ["The gradients are for atoms at rest. Vzz is the tensor's principal value of largest size. A coupling is the size of eQVzz/h, for the isotope's tabulated quadrupole moment Q (Stone, IAEA, INDC(NDS)-0833, 2021).", "The gradients are those of the magnetic state, whose order, uneven filling of the orbitals or slight distortion can give a site a gradient or an asymmetry that the structure's symmetry forbids. Where it makes a site's atoms differ, the largest is given. An NQR line leaves out the hyperfine field of that order, which would split it.", "The remaining notes are on the crystal's structure and ground state.", "r²SCAN puts the magnetic metals Cr, Fe and Co too low in energy beside many of their compounds, so one that has been made can seem unstable, most of all where that element is among its competing phases.", "r²SCAN can give a metal moments that are too large, or that the real one lacks, and can choose the wrong order."], "caution": "Some of these results are doubtful; see the notes after them.", "values": {"sites": {"Zr": {"Vzz_1e21_V_per_m2": 1.69, "asymmetry": 0.0, "isotope": "91Zr", "quadrupole_coupling_size_MHz": 7.2, "highest_NQR_line_MHz": 2.16}, "Co": {"Vzz_1e21_V_per_m2": -1.45, "asymmetry": 0.15, "isotope": "59Co", "quadrupole_coupling_size_MHz": 14.7, "highest_NQR_line_MHz": 3.14}, "Ga": {"Vzz_1e21_V_per_m2": 6.58, "asymmetry": 0.0, "Vzz_axis": "along ⟨111⟩", "isotope": "69Ga", "quadrupole_coupling_size_MHz": 27.2, "highest_NQR_line_MHz": 13.6}}}, "structure": {"cell": {"a": 8.584}, "sites": [["Zr", "12e", 0.2836, 0, 0], ["Co", "24h", 0, 0.3425, 0.3425], ["Ga", "8c", 0.25, 0.25, 0.25]], "relaxed_in": "r²SCAN", "starting_structure": "a calculated one from the Alexandria database"}, "ground_state": {"method": "r²SCAN", "program": "dft", "energy_above_hull_meV_per_atom": 55, "magnetic_order": "ferromagnetic"}, "notes_on_the_results": {"notes": ["Among the atoms of Ga, Vzz lies along 4 different directions.", "By Löwdin's projections, Ga's p orbital along the axis of Vzz holds 0.95 electrons, and the two across it 0.96 each on average. These counts move charge from anions to cations, so they compare only between sites with like neighbours, and to about 0.03 electron. In our tests an imbalance of under 0.2 electron followed the gradient poorly.", "At Zr and Co, a coarser mesh of k-points may change the gradient by up to a quarter, or by 0.04 × 10²¹ V/m² where it is small."]}, "run_times": {"this_property": ["r²SCAN single point with electric field gradients, 2 runs (22 atoms, spin-polarised): 1.9 min (9×9×9 k-mesh) and 1.9 min (7×7×7 k-mesh) on 16 vCPUs (Intel Xeon).", "r²SCAN single point (22 atoms, 7×7×7 k-mesh, spin-polarised): 1.7 min on 16 vCPUs (Intel Xeon).", "Together these used 89 vCPU-minutes."]}}